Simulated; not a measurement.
{"formula": "La3CuGeSe7", "space_group": "P6_3", "property": "an insulator's gap by GW with its levels iterated, and r²SCAN's screening held", "method": {"name": "evGW₀, starting from the crystal as relaxed in r²SCAN+rVV10", "program": "VASP 6.6.1; our DFT code", "as_run": ["evGW₀, by VASP on top of our DFT code's G₀W₀, on the structure that r²SCAN+rVV10 relaxed in our DFT code, without spin–orbit coupling or phonons. The levels in G are iterated, while the orbitals and the screening stay r²SCAN's."], "by_quantity": ["band gap, least direct gap: evGW₀"], "in_general": "The quasiparticle levels are put back into the Green's function until they reproduce themselves, while the orbitals and the screening stay r²SCAN's. That suits s and p semiconductors, and fails where r²SCAN's bands are poor. Spin–orbit coupling and phonons are left out. On nine simple solids it missed measured gaps, with phonons' effect removed, by 0.1 eV on average and 0.4 at worst. Our DFT code calculates the first step and VASP the further cycles. Our own scripts extrapolate the first step in plane waves and k-points, add the cycles' change, and interpolate onto denser bands."}, "notes": ["evGW₀, by VASP on top of our DFT code's G₀W₀, on the structure that r²SCAN+rVV10 relaxed in our DFT code, without spin–orbit coupling or phonons. The levels in G are iterated, while the orbitals and the screening stay r²SCAN's."], "values": {"band_gap_by_evGW₀_in_eV": 2.53, "least_direct_gap_by_evGW₀_in_eV": 2.53}, "structure": {"cell": {"a": 10.718, "c": 6.154}, "sites": [["La", "6c", 0.1306, 0.3562, 0], ["Cu", "2a", 0, 0, 0.0274], ["Ge", "2b", "1/3", "2/3", 0.4147], ["Se", "2b", "1/3", "2/3", 0.7924], ["Se", "6c", 0.0926, 0.2524, 0.5165], ["Se", "6c", 0.1006, 0.5797, 0.2644]], "relaxed_in": "r²SCAN+rVV10", "starting_structure": "a measured one from the Crystallography Open Database"}, "notes_on_the_results": {"notes": ["Band gap by evGW₀: 2.53 eV, direct, at a point near k = (0, 0, 0.33). Other k-points, in another valley or along a flat band, lie so near an edge in energy that whether the gap is direct is too close to tell. Taken at face value, the conduction band is 0.09 eV higher at K than at a point near k = (0, 0, 0.33). Here k is in the reciprocal axes of the conventional cell.", "Between the two edge states r²SCAN gives a gap of 1.58 eV, one step of GW from it gives 2.28 and evGW₀ gives 2.53.", "One step keeps only the share Z of the correction, 0.74 at the top and 0.78 at the bottom, and iterating the levels restores part of the rest.", "Convergence: the first step is our DFT code's, extrapolated in its k-mesh and basis, with a remainder that is fitted to higher cutoffs in small cells. What the cycles add to it is VASP's, on 2 k-points with the screening cut off at 100 eV. The numerical error is about ±0.11 eV, its largest part from the first step's extrapolations."], "on_the_method": {"caveats": ["The numerical error is about ±0.11 eV, its largest part from the first step's extrapolations."], "uncertainty_of_the_calculation": {"band gap": "0.11 eV"}}}, "run_times": {"this_calculation": ["Our DFT code, G₀W₀@r²SCAN quasiparticle energies with their ground state, 2 runs (24 atoms, 2 k-points): 1.7 min (1,568 bands, 100 eV screening cutoff) and 4.3 min (1,674 bands, 105 eV screening cutoff) on 4 vCPUs (Intel Xeon).", "Our DFT code, G₀W₀@r²SCAN quasiparticle energies with their ground state, 2 runs (24 atoms): 3.0 min (2 k-points, 3,124 bands, 165 eV screening cutoff) and 3.6 min (12 k-points, 1,568 bands, 100 eV screening cutoff) on 16 vCPUs.", "Our DFT code, G₀W₀@r²SCAN quasiparticle energies with their ground state (24 atoms, 2 k-points, 6,006 bands, 260 eV screening cutoff): 12 min on 60 vCPUs (AMD EPYC).", "Our DFT code, r²SCAN+rVV10 single point with band energies (24 atoms, 36 k-points, bands at 1 k-point): 56 s on 4 vCPUs (Intel Xeon)."]}}